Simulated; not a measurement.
{"formula": "Sr2IrPd3Sn4", "space_group": "P-4m2", "property": "Mössbauer parameters", "of": {"nucleus": "119Sn"}, "method": {"name": "r²SCAN", "program": "dft", "known_error": "In our tests its isomer shifts missed 27 measured ones by 0.12 mm/s on average, and its splittings were typically a quarter off, and too large for tin(II)."}, "notes": ["The parameters are for atoms at rest. Velocities are for the γ ray of 23.87 keV. The splitting has the sign of eQVzz, for the excited level's tabulated quadrupole moment Q of −132 mb (Stone, IAEA, INDC(NDS)-0833, 2021). A site's number counts its element's sites in the structure's order.", "The isomer shift is against CaSnO₃ or SnO₂, from the density at the nucleus by a straight line that is fitted to the measured shifts of 27 sites. How well it ranks similar crystals hasn't been tested.", "Spin–orbit coupling is left out, which can move the gradients at and beside Ir and Sn. In our tests it moved some heavy elements' by next to nothing, and Bi's in Bi₂Se₃ by over half."], "structure": {"cell": {"a": 4.541, "c": 11.115}, "sites": [["Sr", "2g", 0, 0.5, 0.2455], ["Ir", "1a", 0, 0, 0], ["Pd", "1b", 0.5, 0.5, 0], ["Pd", "2g", 0, 0.5, 0.6357], ["Sn", "1c", 0.5, 0.5, 0.5], ["Sn", "1d", 0, 0, 0.5], ["Sn", "2g", 0, 0.5, 0.8766]], "relaxed_in": "r²SCAN", "starting_structure": "a calculated one from the Alexandria database"}, "values": {"sites": {"Sn1": {"isomer_shift_mm_per_s": 1.86, "quadrupole_splitting_mm_per_s": 1.24, "Vzz_1e21_V_per_m2": -15.0, "asymmetry": 0, "Vzz_axis": "along c"}, "Sn2": {"isomer_shift_mm_per_s": 1.87, "quadrupole_splitting_mm_per_s": 1.26, "Vzz_1e21_V_per_m2": -15.2, "asymmetry": 0, "Vzz_axis": "along c"}, "Sn3": {"isomer_shift_mm_per_s": 1.73, "quadrupole_splitting_mm_per_s": -0.64, "Vzz_1e21_V_per_m2": 7.69, "asymmetry": 0.05, "Vzz_axis": "at right angles to c"}}, "mean_isomer_shift_mm_per_s": 1.79}, "ground_state": {"method": "r²SCAN", "program": "dft", "energy_above_hull_meV_per_atom": 18, "magnetic_order": "none"}, "notes_on_the_results": {"notes": ["By Löwdin's projections, Sn1's valence shell holds 1.36 s and 2.73 p electrons, of which the p orbital along the axis of Vzz holds 1.07 electrons, and the two across it 0.83 each on average; Sn2's valence shell holds 1.37 s and 2.73 p electrons, of which the p orbital along the axis of Vzz holds 1.07 electrons, and the two across it 0.83 each on average; Sn3's valence shell holds 1.34 s and 2.81 p electrons, of which the p orbital along the axis of Vzz holds 0.91 electrons, and the two across it 0.95 each on average. These counts move charge from anions to cations, so they compare only between sites with like neighbours, and to about 0.03 electron. In our tests such counts followed large changes of a gradient, but not always those of about 10%. In a few test crystals an s electron was worth about +3.6 mm/s of shift, and a p electron −0.4."]}, "run_times": {"this_property": ["r²SCAN single point with electric field gradients (10 atoms, 1,620 k-points): 30 s on 16 vCPUs (AMD EPYC).", "r²SCAN single point with electric field gradients (10 atoms, 784 k-points): 54 s on 4 vCPUs (AMD EPYC).", "r²SCAN single point (10 atoms, 384 k-points): 51 s on 4 vCPUs (AMD EPYC).", "Together these used 15 vCPU-minutes."]}}